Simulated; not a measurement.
{"material": "amorphous Zr₆₄Pb₃₆ oxide", "family": "optical oxide films and glasses", "design": {"base": "Zr", "second": "Pb", "second_percent": 36, "third": null, "third_percent": 0, "fourth": null, "fourth_percent": 0}, "nominal_atomic_percent": {"O": 62.12, "Pb": 13.64, "Zr": 24.24}, "method": "One cell of this glass, which learned potentials quenched from the melt and DFT then relaxed. One cell's values scatter about the glass's. Springs kept the hot anions from pairing. So fast a quench leaves more disorder than a real glass has, and the composition may really crystallise or unmix. VASP then calculated the cells in r²SCAN+rVV10 at one k-point, without spin. A cell counts as relaxed if no force is over 0.15 eV/Å. A learned potential proposes how the ions follow a strain or a field, and directions in which it slides are pinned. That can leave one cell's modulus a fifth too high. The moduli are Voigt's averages, an upper bound. Neighbours are counted within 1.32 times the cation's usual distance to its three nearest anions, and their means are over the cations. The mean bond length averages each kind of bond's median. The formation energy is from the elements' crystals and molecules, whose runs had their own cutoff and k-meshes, with no correction. The electrons' responses are plain r²SCAN's. The spectrum is of independent electrons on a finer mesh, with the empty bands raised by HSE06's shift. Tauc's line is fitted where α is 30,000 to 200,000 per cm, and no gap is given where it ends well below the cells' lowest transitions. The index is at 633 nm, from ε∞ in a finite field, with that spectrum's dispersion.", "check_against_measurements": {"summary": "Against measurements on dense films and bulk glasses of oxides and oxynitrides, this method's mean error, and its root-mean-square error in a change, were: density 1% low and 5% (45 cases); Young's modulus 18% low and 21% (29 cases); index 1% high and 3% (34 cases); dielectric constant κ 3% low and 37% (76 cases); Tauc gap 13% low and 23% (31 cases, and 1 with no value). Over amorphous materials of all sorts, they were 1% high and 2% for 50 bond lengths, and 1% high and 13% for 53 coordination numbers. No formation energy or thermal conductivity was compared.", "properties": {"density": {"bar": "met", "least_change_taken_as_resolved": "12%"}, "Young's modulus": {"bar": "missed, with an error in a change of 21% (23% among films), against a bar of 11% and 64% for predicting no change", "least_change_taken_as_resolved": "26%"}, "refractive index": {"bar": "missed, with an error in a change of 4.1% among films, against a bar of 3.5% and 19% for predicting no change", "least_change_taken_as_resolved": "7%"}, "dielectric constant κ": {"bar": "missed, with an error in a change of 37% (45% among films), against a bar of 15% and 90% for predicting no change", "least_change_taken_as_resolved": "57%"}, "Tauc gap": {"bar": "missed, with an error in a change of 23%, against a bar of 9% and 39% for predicting no change", "least_change_taken_as_resolved": "26%"}, "mean bond length": {"bar": "missed, with an error in a change of 2.7% among films, against a bar of 2% and 22% for predicting no change", "least_change_taken_as_resolved": "4%"}, "mean coordination number": {"bar": "missed, with an error in a change of 13% (15% among films), against a bar of 10% and 69% for predicting no change", "least_change_taken_as_resolved": "17%"}}}, "caution": "Some of these results are doubtful; see the notes after them.", "atoms_in_the_cell": {"O": 61, "Pb": 13, "Zr": 24}, "density_g_per_cm3": 6.35, "youngs_modulus_gpa": 83.463, "mean_coordination": 5.622, "mean_bond_length_angstrom": 2.203, "formation_energy_ev_per_atom": -2.987, "static_dielectric_constant": 20.204, "refractive_index": 2.219, "bulk_modulus_gpa": 71.282, "shear_modulus_gpa": 31.982, "electronic_dielectric_constant": 4.671, "hse06_gap_between_levels_at_gamma_ev": 3.826, "failures": [], "structure_from_the_learned_potential": {"cubic_cell_side_angstrom": 11.574, "positions_angstrom": {"O": [[6.903, 10.626, 4.772], [3.397, 7.266, 5.527], [10.573, 10.499, 6.653], [1.217, 5.632, 6.811], [11.569, 4.641, 2.829], [5.5, 8.558, 3.489], [0.042, 6.696, 9.513], [2.191, 0.039, 1.899], [1.182, 1.899, 8.612], [7.883, 1.498, 0.305], [9.383, 9.768, 4.368], [9.364, 2.647, 9.819], [9.138, 8.104, 9.471], [9.393, 7.632, 0.57], [3.583, 0.961, 6.525], [0.361, 6.684, 0.729], [4.208, 2.249, 1.299], [3.23, 3.227, 7.645], [4.311, 11.067, 4.409], [3.035, 2.019, 4.028], [11.559, 9.011, 2.773], [10.804, 0.303, 8.994], [0.448, 0.843, 11.348], [4.86, 11.44, 8.429], [2.725, 11.548, 10.426], [0.249, 8.06, 5.925], [11.458, 9.27, 9.099], [8.326, 1.35, 4.402], [6.64, 2.566, 9.533], [10.673, 3.588, 0.214], [7.748, 10.261, 1.88], [3.97, 2.116, 10.288], [6.94, 9.175, 10.83], [6.56, 6.657, 0.91], [7.123, 0.832, 6.854], [5.593, 3.974, 6.259], [5.336, 4.287, 2.994], [5.627, 1.771, 5.02], [7.029, 6.666, 6.568], [9.643, 1.271, 6.882], [8.293, 5.373, 10.299], [2.151, 9.554, 4.248], [8.151, 9.763, 7.186], [11.373, 4.039, 8.809], [8.111, 11.421, 9.398], [1.676, 11.135, 8.015], [2.664, 5.2, 1.726], [7.754, 4.399, 4.341], [0.646, 0.032, 4.945], [3.166, 4.46, 4.703], [0.584, 2.585, 6.043], [1.578, 2.75, 1.929], [7.829, 7.058, 3.457], [9.77, 10.228, 11.086], [5.759, 0.033, 11.419], [1.572, 3.272, 11.02], [5.041, 9.453, 6.478], [6.61, 3.801, 0.622], [0.773, 9.464, 11.563], [7.983, 3.511, 7.336], [8.807, 4.804, 1.619]], "Pb": [[9.874, 5.69, 8.527], [4.677, 10.071, 10.272], [10.253, 6.6, 2.473], [6.255, 4.559, 8.426], [5.272, 5.909, 4.953], [8.765, 6.135, 5.357], [1.571, 6.256, 4.702], [11.425, 2.614, 3.598], [1.82, 8.302, 1.675], [1.437, 7.717, 7.83], [6.445, 0.701, 3.088], [10.966, 10.921, 1.43], [6.536, 8.371, 7.832]], "Zr": [[2.472, 1.58, 0.338], [3.451, 3.662, 2.69], [5.73, 2.09, 11.353], [9.543, 10.045, 8.706], [8.704, 11.262, 5.734], [0.889, 4.574, 0.963], [0.828, 10.908, 9.911], [4.069, 8.995, 4.762], [2.461, 0.082, 3.831], [8.229, 1.674, 8.478], [11.364, 2.467, 10.166], [5.347, 11.485, 6.335], [10.952, 8.041, 10.803], [7.811, 10.98, 11.471], [7.356, 2.824, 5.52], [7.473, 9.094, 3.448], [11.513, 9.592, 4.792], [3.952, 2.852, 5.729], [7.784, 7.345, 11.097], [3.225, 1.139, 8.602], [0.13, 0.687, 7.018], [1.256, 3.773, 7.485], [6.959, 5.225, 2.221], [8.577, 3.625, 11.511]]}}, "structure_relaxed_by_dft": {"cubic_cell_side_angstrom": 11.528, "positions_angstrom": {"O": [[6.863, 10.59, 4.754], [3.385, 7.227, 5.572], [10.521, 10.451, 6.623], [1.19, 5.607, 6.781], [0.023, 4.645, 2.836], [5.467, 8.496, 3.492], [0.046, 6.662, 9.483], [2.133, 0.015, 1.895], [1.192, 1.884, 8.585], [7.857, 1.504, 0.311], [9.334, 9.714, 4.344], [9.319, 2.649, 9.778], [9.094, 8.063, 9.425], [9.349, 7.587, 0.573], [3.554, 0.946, 6.478], [0.366, 6.663, 0.725], [4.195, 2.213, 1.305], [3.243, 3.21, 7.624], [4.289, 11.011, 4.378], [3.008, 2.007, 4.004], [11.515, 8.942, 2.763], [10.768, 0.308, 8.962], [0.454, 0.831, 11.306], [4.868, 11.405, 8.39], [2.729, 11.485, 10.386], [0.222, 8.013, 5.93], [11.421, 9.222, 9.048], [8.298, 1.348, 4.367], [6.594, 2.572, 9.484], [10.634, 3.545, 0.236], [7.713, 10.234, 1.869], [3.94, 2.105, 10.255], [6.919, 9.151, 10.782], [6.529, 6.658, 0.946], [7.094, 0.857, 6.812], [5.575, 3.969, 6.22], [5.336, 4.22, 3.003], [5.591, 1.763, 4.983], [7.0, 6.634, 6.532], [9.602, 1.27, 6.849], [8.244, 5.356, 10.252], [2.113, 9.513, 4.265], [8.094, 9.735, 7.16], [11.317, 4.021, 8.784], [8.086, 11.384, 9.357], [1.68, 11.079, 7.962], [2.674, 5.181, 1.677], [7.756, 4.389, 4.313], [0.618, 0.041, 4.922], [3.141, 4.452, 4.661], [0.592, 2.581, 6.03], [1.563, 2.736, 1.916], [7.811, 7.032, 3.458], [9.75, 10.168, 11.024], [5.742, 0.031, 11.379], [1.57, 3.269, 10.965], [5.019, 9.414, 6.456], [6.579, 3.794, 0.63], [0.784, 9.426, 11.521], [7.966, 3.517, 7.294], [8.789, 4.79, 1.621]], "Pb": [[9.828, 5.693, 8.473], [4.662, 10.013, 10.229], [10.217, 6.613, 2.49], [6.229, 4.584, 8.384], [5.272, 5.919, 4.933], [8.781, 6.116, 5.357], [1.558, 6.23, 4.669], [11.338, 2.602, 3.542], [1.855, 8.249, 1.678], [1.462, 7.685, 7.802], [6.407, 0.699, 3.028], [10.972, 10.883, 1.448], [6.502, 8.331, 7.828]], "Zr": [[2.454, 1.564, 0.33], [3.442, 3.65, 2.67], [5.698, 2.089, 11.313], [9.506, 9.998, 8.667], [8.665, 11.225, 5.7], [0.879, 4.569, 0.944], [0.836, 10.851, 9.859], [4.034, 8.948, 4.757], [2.433, 0.086, 3.828], [8.176, 1.688, 8.441], [11.31, 2.445, 10.124], [5.332, 11.439, 6.29], [10.908, 8.015, 10.776], [7.796, 10.945, 11.422], [7.323, 2.819, 5.485], [7.436, 9.055, 3.435], [11.452, 9.544, 4.79], [3.927, 2.846, 5.697], [7.73, 7.305, 11.057], [3.222, 1.126, 8.554], [0.128, 0.694, 6.977], [1.261, 3.762, 7.479], [6.945, 5.203, 2.246], [8.542, 3.614, 11.475]]}}, "notes_on_the_results": {"known_limit": "In the comparison with measurements, five of nine films with much La or Zr had a calculated κ of 1.6 to 1.8 times the measured one, though two of LaLuO₃ had a third too little. So a rise in κ that comes from adding either may not be real. "}, "run_times": ["melt and quench on the learned potential PET-MAD-S 1.6 (with VASP's single points, to correct its pressure), 6 runs (98 to 100 atoms): 6,978 to 7,746 s each on 4 vCPUs (AMD EPYC).", "r²SCAN+rVV10 relaxation in VASP, 6 runs (98 to 100 atoms): 680 to 1,898 s each on 16 vCPUs (AMD EPYC, Intel Xeon).", "r²SCAN response to a field in VASP, 4 runs (98 to 100 atoms): 2,257 to 3,272 s each on 16 vCPUs (AMD EPYC).", "r²SCAN response to a field in VASP (again, by damped steps, as the Born charges had missed their sum rule), 4 runs (98 to 100 atoms): 2,441 to 2,790 s each on 16 vCPUs (Intel Xeon).", "r²SCAN+rVV10 force constants in VASP, 4 runs (98 to 100 atoms): 749 to 1,149 s each on 16 vCPUs (AMD EPYC).", "r²SCAN+rVV10 elastic constants in VASP, 6 runs (98 to 100 atoms): 1,317 to 1,886 s each on 16 vCPUs (AMD EPYC, Intel Xeon).", "HSE06 levels in VASP, 4 runs (98 to 100 atoms): 342 to 454 s each on 16 vCPUs (AMD EPYC, Intel Xeon).", "r²SCAN optical spectrum in VASP, 4 runs (98 to 100 atoms): 1,211 to 2,054 s each on 16 vCPUs (AMD EPYC, Intel Xeon)."]}